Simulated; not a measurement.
{"series": "Permittivity and gap: rock-salt CaO with 8 M for Ca in 16 formula units, with its cations in a quasi-random order, stress-free", "what_changes": "M", "about": "These values are gathered from the members' own records, and the series may have further members that aren't given here. A pair of members is compared in the methods that have both. The methods disagree on it if two put it in opposite orders, each by more than any stated margin, and it's otherwise too close to tell if one is within that margin. Signs are counted likewise. A percentage is null where the mean size is within the margin. Agreement between methods doesn't show that they're right.", "quantities": [{"quantity": "1000 over the mean static permittivity", "methods_and_checks": ["DFT in VASP at 0 K, in small ordered cells, from structures that the learned potential PET-MAD proposed. Each functional has its own relaxations. Of the checks against measurements that bear on such cells, r²SCAN+rVV10 passed 2 and missed 1, as the members' records say. It missed the check of changes with doping and alloying. A doped cell is one arrangement in one shape of cell, either of which can decide the sign of a change."], "members": [{"member": "Ba", "note": "As the cell repeats, its added Ba atoms form an endless network of sites under 4 Å apart. By formal charges, its ions' shifts give a polarisation in µC/cm² of 15 in r²SCAN+rVV10, 17 in PBEsol and 17.7 in the LDA. Its own record lists a doubt.", "r²SCAN+rVV10": 38.4, "PBEsol": 37.1, "LDA": 41.2}, {"member": "Be", "note": "As the cell repeats, its added Be atoms form an endless network of sites under 4 Å apart. By formal charges, its ions' shifts give a polarisation in µC/cm² of 46.2 in r²SCAN+rVV10, 45.8 in PBEsol and 46.6 in the LDA. Its own record lists a doubt.", "r²SCAN+rVV10": 99.1, "PBEsol": 93.4, "LDA": 99.3}, {"member": "Sr", "note": "As the cell repeats, its added Sr atoms form an endless network of sites under 4 Å apart.", "r²SCAN+rVV10": 53.3, "PBEsol": 44.9, "LDA": 47.6}, {"member": "Zn", "note": "As the cell repeats, its added Zn atoms form an endless network of sites under 4 Å apart. By formal charges, its ions' shifts give a polarisation in µC/cm² of 4.3 in r²SCAN+rVV10, 5.4 in PBEsol and 3.9 in the LDA.", "r²SCAN+rVV10": 43.7, "PBEsol": 50.2, "LDA": 47.1}], "agreement": {"margin": 0.8, "all methods": {"on_each_member's_sign": {"agree": 4, "disagree": 0}, "on_each_pair's_order": {"agree": 5, "disagree": 1}}, "PBEsol against r²SCAN+rVV10": {"on_each_member's_sign": {"agree": 4, "disagree": 0}, "on_each_pair's_order": {"agree": 5, "disagree": 1}, "mean_difference": -2.22, "mean_absolute_difference_as_percent_of_the_mean_size": 9.3, "mean_absolute_difference_in_changes_between_members_as_percent_of_their_mean_size": 25.6}, "LDA against r²SCAN+rVV10": {"on_each_member's_sign": {"agree": 4, "disagree": 0}, "on_each_pair's_order": {"agree": 5, "disagree": 0, "too_close_to_tell": 1}, "mean_difference": 0.175, "mean_absolute_difference_as_percent_of_the_mean_size": 5.2, "mean_absolute_difference_in_changes_between_members_as_percent_of_their_mean_size": 15.6}}}, {"quantity": "the permittivity between fields of ±1 MV/cm along the most polarisable axis", "methods_and_checks": ["DFT in VASP at 0 K, in small ordered cells, from structures that the learned potential PET-MAD proposed. Each functional has its own relaxations. For such cells it has no check against measurements. A doped cell is one arrangement in one shape of cell, either of which can decide the sign of a change."], "members": [{"member": "Ba", "note": "As the cell repeats, its added Ba atoms form an endless network of sites under 4 Å apart. Its own record lists a doubt.", "r²SCAN+rVV10": 46.2, "PBEsol": 61.2, "LDA": 32.0}, {"member": "Be", "note": "As the cell repeats, its added Be atoms form an endless network of sites under 4 Å apart. Its own record lists a doubt.", "r²SCAN+rVV10": 11.4, "PBEsol": 12.5, "LDA": 11.7}, {"member": "Sr", "note": "As the cell repeats, its added Sr atoms form an endless network of sites under 4 Å apart.", "r²SCAN+rVV10": 19.2, "PBEsol": 23.0, "LDA": 21.8}, {"member": "Zn", "note": "As the cell repeats, its added Zn atoms form an endless network of sites under 4 Å apart.", "r²SCAN+rVV10": 21.7, "PBEsol": 21.9, "LDA": 21.6}], "agreement": {"margin": 1.0, "all methods": {"on_each_member's_sign": {"agree": 4, "disagree": 0}, "on_each_pair's_order": {"agree": 5, "disagree": 1}}, "PBEsol against r²SCAN+rVV10": {"on_each_member's_sign": {"agree": 4, "disagree": 0}, "on_each_pair's_order": {"agree": 5, "disagree": 1}, "mean_difference": 5.03, "mean_absolute_difference_as_percent_of_the_mean_size": 20.4, "mean_absolute_difference_in_changes_between_members_as_percent_of_their_mean_size": 44.1}, "LDA against r²SCAN+rVV10": {"on_each_member's_sign": {"agree": 4, "disagree": 0}, "on_each_pair's_order": {"agree": 5, "disagree": 0, "too_close_to_tell": 1}, "mean_difference": -2.85, "mean_absolute_difference_as_percent_of_the_mean_size": 17.5, "mean_absolute_difference_in_changes_between_members_as_percent_of_their_mean_size": 47.5}}}, {"quantity": "the gap, in eV", "methods_and_checks": ["DFT in VASP at 0 K, in small ordered cells, from structures that the learned potential PET-MAD proposed. Each functional has its own relaxations, but for the hybrids and any G₀W₀, which are on the r²SCAN+rVV10 structures. Of the checks against measurements that bear on such cells, HSE06 passed 1 and missed none, as the members' records say. A doped cell is one arrangement in one shape of cell, either of which can decide the sign of a change."], "members": [{"member": "Ba", "note": "As the cell repeats, its added Ba atoms form an endless network of sites under 4 Å apart. Its own record lists a doubt.", "r²SCAN+rVV10": 2.86, "PBEsol": 2.44, "LDA": 2.34, "HSE06": 3.91, "dielectric-dependent hybrid": 4.53}, {"member": "Be", "note": "As the cell repeats, its added Be atoms form an endless network of sites under 4 Å apart. Its own record lists a doubt.", "r²SCAN+rVV10": 4.25, "PBEsol": 3.78, "LDA": 3.86, "HSE06": 5.38, "dielectric-dependent hybrid": 6.58}, {"member": "Sr", "note": "As the cell repeats, its added Sr atoms form an endless network of sites under 4 Å apart.", "r²SCAN+rVV10": 3.85, "PBEsol": 3.27, "LDA": 3.16, "HSE06": 4.97, "dielectric-dependent hybrid": 5.78}, {"member": "Zn", "note": "As the cell repeats, its added Zn atoms form an endless network of sites under 4 Å apart.", "r²SCAN+rVV10": 2.72, "PBEsol": 2.07, "LDA": 2.31, "HSE06": 3.84, "dielectric-dependent hybrid": 4.28}], "agreement": {"margin": 0.02, "all methods": {"on_each_member's_sign": {"agree": 4, "disagree": 0}, "on_each_pair's_order": {"agree": 6, "disagree": 0}}, "PBEsol against r²SCAN+rVV10": {"on_each_member's_sign": {"agree": 4, "disagree": 0}, "on_each_pair's_order": {"agree": 6, "disagree": 0}, "mean_difference": -0.53, "mean_absolute_difference_as_percent_of_the_mean_size": 15.5, "mean_absolute_difference_in_changes_between_members_as_percent_of_their_mean_size": 14.3}, "LDA against r²SCAN+rVV10": {"on_each_member's_sign": {"agree": 4, "disagree": 0}, "on_each_pair's_order": {"agree": 6, "disagree": 0}, "mean_difference": -0.503, "mean_absolute_difference_as_percent_of_the_mean_size": 14.7, "mean_absolute_difference_in_changes_between_members_as_percent_of_their_mean_size": 18.1}, "HSE06 against r²SCAN+rVV10": {"on_each_member's_sign": {"agree": 4, "disagree": 0}, "on_each_pair's_order": {"agree": 6, "disagree": 0}, "mean_difference": 1.1, "mean_absolute_difference_as_percent_of_the_mean_size": 32.3, "mean_absolute_difference_in_changes_between_members_as_percent_of_their_mean_size": 4.3}, "dielectric-dependent hybrid against r²SCAN+rVV10": {"on_each_member's_sign": {"agree": 4, "disagree": 0}, "on_each_pair's_order": {"agree": 6, "disagree": 0}, "mean_difference": 1.87, "mean_absolute_difference_as_percent_of_the_mean_size": 54.8, "mean_absolute_difference_in_changes_between_members_as_percent_of_their_mean_size": 46.1}}}]}